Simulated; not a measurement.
{"step": "Al(CH3CH(CH2)CH3)3Cl* + ZrCpCl2* → Al(CH3CH(CH2)CH3)2Cl* + Zr(CH3CH(CH2)CH3)CpCl2*", "abbreviations": {"CH3CH(CH2)CH3": "isobutyl, C4H9", "Cp": "cyclopentadienyl, C5H5"}, "face": "D0₂₃-ZrAl₃(110)", "about": "Part of a network of reactions for the thermal atomic layer deposition of ZrAl3 on itself. The slab was cut from the crystal at rev-vdW-DF2's lattice (a = 4.007, c = 17.296 Å), and is 8.6 Å thick, with its lowest 57% of atoms held and Al outermost. In rev-vdW-DF2 it had the lowest surface energy of 26 endings of 5 low-index faces that aren't polar, each in its smallest cell, at chemical potentials midway between those of the film's equilibria with its two neighbouring solids. In rev-vdW-DF2's tests of this slab with Cl, CO and an adatom, a finer k-mesh than the energies' moved an energy of adsorption by up to 0.03 eV (1.9%), a wider cell (where the site was the same) by 0.01 eV (0.7%), and more held layers by 0.05 eV (3.6%), where the percentages are of those energies' mean size. The film is taken to be this form of the crystal, though it may grow in another, or be amorphous.", "method": "Plane-wave PAW DFT in our DFT code. rev-vdW-DF2 made the structures and vibrations, from starts that learned potentials proposed, and r²SCAN+rVV10, optB88-vdW and RPBE are single points on those structures. optB88-vdW is close kin to rev-vdW-DF2, so their agreement shows little, and RPBE has no dispersion, so it binds large fragments too weakly. A star marks what is adsorbed. Each fragment is alone in its cell on a clean face, where a film that grows is crowded and rough. Energies are electronic, with no zero-point energy unless they say so. The slab is Al110Zr30, with its lowest 80 atoms held, in a cell of 2.45 nm² by 30 Å, with a dipole correction. Its k-mesh is 2×2 shifted for structures and 2×2 shifted for energies, which are extrapolated from a Gaussian smearing of 0.2 eV. Each energy had a search for lower electronic states. rev-vdW-DF2's also tested for a magnet, and the other methods have spin only where it found one. Wavenumbers are with the slab held still, so by the reduced mass the stretch of a bond to one of its atoms is too low, by up to about half where that atom is much the lighter. Reactants and products are each at their lowest found, and apart, from runs that aren't among those timed here. Atoms count as bonded within 1.22 times the sum of their covalent radii plus 0.1 Å, and hollows of different stacking aren't told apart.", "search": "The learned potential PET-MAD began 18 scans and 40 guesses with the bonds half made, and refined the lowest, which it also tried at 24 other places. Another learned potential climbed from 32 copies of the lowest tops. DFT tried 3 of the lowest paths, and a lower one may exist. Moves between sites and conformers are taken to be faster than the step. One calculator jumped between all these structures, which is the likely cause of any warning on its trajectory's energy.", "known_errors": ["Against 15 barriers of small molecules on Ru, Rh, Ir and NiAl, derived from measurements (three are those of functionals that match molecular beams, one of them RPBE), the mean absolute error was 0.41 eV (46% of the mean size) in rev-vdW-DF2, 0.50 (55%) in r²SCAN+rVV10, 0.35 (39%) in optB88-vdW and 0.16 (18%) in RPBE. On average rev-vdW-DF2 put the 7 from the gas 0.56 eV (77%) too low, the 5 splittings on the surface 0.29 eV (31%) too low and the 3 recombinations 0.28 eV (22%) too high. In rev-vdW-DF2, 29 differences between them of over 0.2 eV (0.87 on average) were 58% off, and 86% had the right sign. So rev-vdW-DF2 missed our pass mark (0.2 eV and 25%, with differences under 50% off and 85% right in sign). RPBE met it. Trends between faces are barely tested. No measured case had a halogen, a precursor or a large ligand, or was on Mo or a silicide.", "In all 26 whole reactions that were checked against tabulated enthalpies (of metal halides, carbonyls and RuO₄), all four methods put the way from the gaseous precursor to the film too far uphill, by a mean 1.6 to 1.9 eV a molecule (47% to 57% of the mean size). Their spread doesn't show this error, and how it's shared among the steps is unknown.", "A random 162 steps were searched again on PET-MAD alone, about three times as hard and from another seed. In rev-vdW-DF2 its top was over 0.1 eV lower (about 14% of a typical barrier) in 24, and that much higher in 11. Only 10 of the lower ones were converged saddles that lead to the products, and those were at most 0.5 eV lower.", "As a test of the program alone, VASP made r²SCAN+rVV10 single points on the same structures for 1099 steps of smaller fragments without spin. Its barriers differed from our DFT code's by a mean 0.004 eV (0.6% of their mean size), and by at most 0.03."], "outcome": "The top is a saddle that was converged on DFT's forces, with a negative curvature along its mode. DFT relaxations from its two sides gave the structures before and after it. Those could stop at 0.05 eV/Å, so either may be a shelf and no true minimum.", "top_above_the_reactants_eV": {"rev-vdW-DF2": 1.49, "r²SCAN+rVV10": 1.55, "optB88-vdW": 1.45, "RPBE": 2.02, "range": "0.57 eV, 35% of their mean size (0.10 eV without RPBE)"}, "reaction_energy_eV": {"rev-vdW-DF2": 0.23, "r²SCAN+rVV10": 0.18, "optB88-vdW": 0.42, "RPBE": 0.87, "range": "0.69 eV, 162% of their mean size (0.24 eV without RPBE)", "signs": "agree"}, "rates": {"about": "By transition-state theory, at kT/h over the highest in free energy of the top and the two sides, with no tunnelling, diffusion or count of equivalent paths. Where two fragments meet, a constant is per site, and is to be multiplied by both coverages. The adsorbate's atoms vibrate harmonically on a rigid slab, with imaginary modes and those under 50 cm⁻¹ raised to that, which understates the entropy of what is loosely bound.", "°C": [200, 300, 400], "forward": {"rev-vdW-DF2_zero_point_change_to_the_top_eV": 0.03, "rev-vdW-DF2_prefactor_over_the_top_at_300_°C_per_s": "3.5e+11", "log10_rate_constant_per_s": {"rev-vdW-DF2": [-4.6, -1.8, 0.2], "r²SCAN+rVV10": [-5.2, -2.3, -0.2], "optB88-vdW": [-4.2, -1.5, 0.5], "RPBE": [-10.3, -6.5, -3.8], "range": [6.1, 5.0, 4.3], "range_without_RPBE": [1.0, 0.8, 0.7]}}, "backward": {"rev-vdW-DF2_zero_point_change_to_the_top_eV": 0.02, "rev-vdW-DF2_prefactor_over_the_top_at_300_°C_per_s": "1.8e+12", "log10_rate_constant_per_s": {"rev-vdW-DF2": [-1.4, 1.0, 2.7], "r²SCAN+rVV10": [-2.6, 0.0, 1.8], "optB88-vdW": [0.9, 2.9, 4.3], "RPBE": [-0.2, 2.0, 3.5], "range": [3.5, 2.9, 2.5], "range_without_RPBE": [3.5, 2.9, 2.5]}}}, "in_rev-vdW-DF2": {"apart": {"Al(CH3CH(CH2)CH3)3Cl*": "C to 1 Al; Cl to 1 Al", "ZrCpCl2*": "Zr to 5 Al; Cl to 1 Al (×2)", "Al(CH3CH(CH2)CH3)2Cl*": "Al to 3 Al and 1 Zr; C to 1 Al; Cl to 1 Al", "Zr(CH3CH(CH2)CH3)CpCl2*": "Zr to 4 Al and 1 Zr; C to 1 Al; Cl to 1 Al (×2)"}, "along_the_path": {"before": {"eV_against_the_top_on_the_structures_mesh": -0.73, "parting_Al1–C28_Å": 2.04, "forming_C28–Zr42_Å": 5.47, "bonded": "Cl to 1 Al (×3); Zr to 4 Al and 1 Zr"}, "top": {"eV_against_the_top_on_the_structures_mesh": 0.0, "parting_Al1–C28_Å": 2.51, "forming_C28–Zr42_Å": 2.59, "bonded": "Cl to 1 Al (×3); Zr to 3 Al and 1 Zr"}, "after": {"eV_against_the_top_on_the_structures_mesh": -0.18, "parting_Al1–C28_Å": 4.01, "forming_C28–Zr42_Å": 2.32, "bonded": "Zr to 2 Al and 1 Zr; Cl to 1 Al (×2)"}}, "at_the_top": {"bonds_to_the_slab_Å": {"Cl41–Al(s)": [2.46], "Zr42–Al(s)": [3.24, 3.27, 3.46], "Zr42–Zr(s)": [3.46], "Cl53–Al(s)": [2.32], "Cl54–Al(s)": [2.29]}, "own_bonds_Å": {"Al1–C2": 2.0, "C2–C5": 1.54, "C5–C7": 1.53, "C5–C11": 1.53, "Al1–C15": 1.99, "C15–C18": 1.54, "C18–C20": 1.53, "C18–C24": 1.53, "Al1–C28": 2.51, "C28–C31": 1.54, "C31–C33": 1.53, "C31–C37": 1.53, "Al1–Cl41": 2.32, "C28–Zr42": 2.59, "Zr42–C43": 2.53, "Zr42–C45": 2.53, "C43–C45": 1.43, "Zr42–C47": 2.57, "C45–C47": 1.41, "Zr42–C49": 2.58, "C47–C49": 1.42, "Zr42–C51": 2.57, "C43–C51": 1.42, "C49–C51": 1.41, "Zr42–Cl53": 2.68, "Zr42–Cl54": 2.62}, "bader_charge_e": -1.15, "bader_charges_e": {"Al1": 2.19, "C2": -0.65, "C5": 0.08, "C7": 0.02, "C11": 0.01, "C15": -0.66, "C18": 0.1, "C20": 0.02, "C24": 0.02, "C28": -0.6, "C31": 0.09, "C33": 0.03, "C37": 0.01, "Cl41": -0.87, "Zr42": 1.7, "C43": -0.2, "C45": -0.18, "C47": -0.12, "C49": -0.14, "C51": -0.12, "Cl53": -0.81, "Cl54": -0.8}, "work_function_eV": {"clean": 4.21, "with_it": 4.0}, "d_band_centre_of_the_bonded_atoms_when_clean_eV": 1.24, "largest_move_of_a_slab_atom_Å": 0.15, "wavenumbers_cm-1": "222i 28 33 35 46 49 58 63 66 75 80 82 85 93 95 99 111 117 129 131 138 155 161 168 172 176 184 189 199 217 228 236 242 248 250 255 266 271 275 291 292 297 327 333 340 368 375 395 402 413 447 484 537 553 589 591 631 644 676 707 788 789 797 798 801 805 830 832 889 892 897 906 913 917 930 935 939 943 948 957 998 1001 1009 1013 1024 1050 1055 1059 1086 1124 1142 1151 1154 1157 1171 1175 1190 1195 1248 1276 1285 1287 1304 1317 1324 1339 1340 1343 1349 1359 1360 1364 1366 1369 1377 1394 1420 1422 1427 1429 1431 1435 1438 1442 1444 1450 1452 1454 1455 1458 2804 2867 2882 2887 2901 2903 2903 2919 2921 2924 2924 2925 2930 2935 2963 2976 2981 2985 2987 2993 2993 2996 2996 3001 3007 3029 3030 3089 3103 3151 3170 3174", "structure_Å": "Al1 0.00 0.00 3.74; C2 -1.96 0.12 3.38; H3 -2.26 -0.49 2.51; H4 -2.47 -0.35 4.25; C5 -2.52 1.54 3.20; H6 -2.13 1.93 2.24; C7 -2.10 2.51 4.30; H8 -2.43 2.15 5.29; H9 -2.55 3.51 4.14; H10 -1.01 2.65 4.34; C11 -4.05 1.52 3.09; H12 -4.38 0.85 2.28; H13 -4.50 1.15 4.03; H14 -4.46 2.53 2.89; C15 0.51 0.29 5.64; H16 0.53 -0.72 6.08; H17 -0.41 0.76 6.05; C18 1.73 1.08 6.16; H19 1.71 1.03 7.27; C20 3.04 0.44 5.71; H21 3.09 -0.62 5.99; H22 3.15 0.52 4.62; H23 3.91 0.95 6.17; C24 1.68 2.55 5.77; H25 2.52 3.10 6.22; H26 0.75 3.03 6.11; H27 1.75 2.68 4.68; C28 1.24 -2.09 3.13; H29 1.82 -1.46 3.83; H30 0.94 -1.65 2.17; C31 0.40 -3.24 3.72; H32 0.41 -4.06 2.98; C33 1.01 -3.78 5.01; H34 2.02 -4.19 4.84; H35 0.39 -4.58 5.43; H36 1.09 -2.98 5.77; C37 -1.09 -2.95 3.95; H38 -1.61 -3.88 4.24; H39 -1.59 -2.57 3.05; H40 -1.25 -2.23 4.77; Cl41 0.76 1.61 2.25; Zr42 3.48 -2.77 2.01; C43 5.87 -2.30 2.69; H44 6.55 -1.69 2.09; C45 5.74 -3.72 2.63; H46 6.23 -4.39 1.92; C47 4.89 -4.11 3.69; H48 4.61 -5.13 3.93; C49 4.47 -2.95 4.39; H50 3.82 -2.92 5.25; C51 5.09 -1.84 3.78; H52 5.00 -0.80 4.09; Cl53 2.53 -5.26 2.32; Cl54 3.40 -0.16 2.01; Al(s) 0.58 1.27 -0.18; Zr(s) 3.08 -2.92 -1.42; Al(s) 3.18 -5.41 0.10; Al(s) 3.03 -0.20 -0.26; Al(s) 5.48 -1.76 -0.32"}}, "notes": ["Whatever has over nine atoms other than H is in a wider cell than the rest. Each energy is taken against its own cell's clean slab."], "run_times": ["a search for a fragment's poses with the learned potential PET-MAD (181 atoms): 1,992 s on 16 vCPUs (Intel Xeon).", "a search for a step's saddles with the learned potential PET-MAD (194 atoms): 5,302 s on 16 vCPUs (Intel Xeon).", "rev-vdW-DF2 search for a saddle and its ends in our DFT code, with the learned potential PET-MAD choosing the steps, 2 runs (194 atoms): 2,208 to 2,528 s each on 16 vCPUs (AMD EPYC).", "rev-vdW-DF2 relaxation of a slab in our DFT code (140 atoms): 65 s on 16 vCPUs (AMD EPYC).", "rev-vdW-DF2 single point on a slab in our DFT code, with a search for lower electronic states, 3 runs (140 to 194 atoms): 97 to 773 s each on 16 vCPUs (AMD EPYC, Intel Xeon).", "r²SCAN+rVV10 single point on a slab in our DFT code, with a search for lower electronic states, 2 runs (140 to 194 atoms): 175 to 474 s each on 16 vCPUs (AMD EPYC, Intel Xeon).", "optB88-vdW single point on a slab in our DFT code, with a search for lower electronic states, 2 runs (140 to 194 atoms): 56 to 352 s each on 16 vCPUs (AMD EPYC, Intel Xeon).", "RPBE single point on a slab in our DFT code, with a search for lower electronic states, 2 runs (140 to 194 atoms): 41 to 73 s each on 16 vCPUs (AMD EPYC).", "searches for saddles and their ends with a learned potential, and not DFT (194 atoms): 33 s on one shared H100.", "rev-vdW-DF2 force constants of an adsorbate by finite differences in our DFT code, 9 runs (194 atoms): 1,385 to 4,377 s each on 16 vCPUs (AMD EPYC, Intel Xeon)."]}